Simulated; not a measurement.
{"formula": "Ta4Ru5Al", "space_group": "P4/mmm", "property": "plasma frequency and Fermi velocity", "method": {"name": "r²SCAN", "program": "The DFT code and BoltzTraP2 26.3.1", "known_error": "In our tests on 28 metals, its plasma frequencies missed the measured ones by 13% in the median and were mostly too high, most of all in the magnets Fe and FeSn, at 1.7 and 2.6 times the measured."}, "notes": ["BoltzTraP2 interpolated the bands from 891 irreducible k-points. The sums over the Fermi surface are at 300 K, without spin–orbit coupling. The plasma frequency is Drude's, unscreened. All electrons are taken to have one mean free path λ, which isn't calculated. Correlations that make electrons heavier are left out.", "These are the figures of the magnetic order that is given, and can change much with that order."], "caution": "The crystal's structure or ground state is in some doubt; see the notes after the results.", "values": {"plasma_frequency_eV": 4.08, "rms_fermi_velocity_1e5_m_per_s": 4.01, "resistivity_times_mean_free_path_1e-16_ohm_m2": 14.0, "lowest_plasma_frequency_eV": 1.84, "highest_plasma_frequency_eV": 4.83, "resistivity_times_mean_free_path_along_best_axis_1e-16_ohm_m2": 10.4, "resistivity_times_mean_free_path_along_worst_axis_1e-16_ohm_m2": 42.8, "spin_polarisation_of_current_percent": -2}, "structure": {"cell": {"a": 3.072, "c": 16.182}, "sites": [["Ta", "2g", 0, 0, 0.1046], ["Ta", "2g", 0, 0, 0.3108], ["Ru", "1c", 0.5, 0.5, 0], ["Ru", "2h", 0.5, 0.5, 0.2126], ["Ru", "2h", 0.5, 0.5, 0.4069], ["Al", "1b", 0, 0, 0.5]], "relaxed_in": "r²SCAN", "starting_structure": "a calculated one from the Alexandria database"}, "ground_state": {"method": "r²SCAN", "program": "dft", "energy_above_hull_meV_per_atom": 86, "magnetic_order": "ferromagnetic", "kind_of_order_is_decided_in_this_method": false}, "notes_on_the_results": {"notes": ["The plasma frequency is 4.83 eV in the ab plane and 1.84 along c, with a root mean square of 4.08.", "The resistivity times λ is 10.4 × 10⁻¹⁶ Ω m² in the ab plane and 42.8 along c, with a harmonic mean of 14.0.", "The mean plasma frequency is 2.85 eV for the majority spin and 2.92 eV for the minority spin, which add in squares. In these sums the two spins have 0.23 and 0.38 states per eV and atom, with root-mean-square velocities of 4.56 and 3.64 × 10⁵ m/s. With one relaxation time, the current's spin polarisation is 2%, in favour of the minority spin.", "The remaining notes are on the crystal's structure and ground state.", "The magnetic order is undecided, since the lowest states are too close to rank with confidence. DFT often gives a metal weak moments that the real one lacks, so this one's may not be real."]}, "run_times": {"this_property": ["r²SCAN single point with band energies, 8 runs (10 atoms, 576 k-points, spin-polarised): from 26 s (bands at 144 k-points) to 50 s (bands at 445 k-points) on 16 vCPUs (Intel Xeon), summing to 5.0 min.", "BoltzTraP2, band interpolation and Boltzmann transport, 4 runs (10 atoms): from 10 s (23 bands, 63 irreducible k-points) to 20 s (27 bands, 891 irreducible k-points) on 4 vCPUs (Intel Xeon), summing to 54 s.", "Together these used 84 vCPU-minutes."]}}